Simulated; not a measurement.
{"formula": "La3Au3Bi4", "space_group": "I-43d", "property": "shifts of the vibrations at Γ with pressure", "method": {"name": "harmonic modes at Γ, from force constants by displacements in r²SCAN+rVV10, in cells with 2% less and more volume, with the shape and atoms relaxed", "program": "The DFT code, with our own scripts for the modes and their slopes", "known_error": "In our tests on 14 insulators without moments, half of 62 measured slopes, all under 10 cm⁻¹ per GPa, were met within 0.4, and nine in ten within 1.1."}, "notes": ["A Grüneisen parameter is −d ln ν/d ln V, and a slope is that times the frequency over the bulk modulus, both at zero pressure and 0 K.", "Under 50 cm⁻¹ neither a Grüneisen parameter nor a slope counts as a value, since a small error in the forces can change them much.", "In our tests, two codes' Grüneisen parameters differed by up to 0.15 for lines above 170 cm⁻¹, and mostly by up to 0.4 for those from 90 to 150, and none under 90 was compared. For a line near 90 cm⁻¹ that pressure softens fast, they were −5.9 and −4.4.", "Polar modes are taken at their transverse frequencies.", "The vibrations are calculated without spin–orbit coupling, which can shift them with such heavy atoms.", "The remaining notes are on the crystal's structure and ground state.", "The ground state's band edges weren't searched for again with spin–orbit coupling, so its gap with that may be too wide. The ground state's two gaps alone don't show whether spin–orbit coupling has inverted the bands.", "Without spin–orbit coupling, the gap in r²SCAN+rVV10 of a compound of Pb, Bi or Po can be far wider than the real one, as it is in PbTe and Bi₂Te₃.", "With spin–orbit coupling a gap in r²SCAN+rVV10 is usually too narrow, unless the bands are inverted, so it needn't be nearer the real one than the gap without."], "caution": "Some of these results are doubtful; see the notes after them.", "structure": {"cell": {"a": 10.334}, "sites": [["La", "12a", 0.375, 0, 0.25], ["Au", "12b", 0.875, 0, 0.25], ["Bi", "16c", 0.0874, 0.0874, 0.0874]], "relaxed_in": "r²SCAN+rVV10", "starting_structure": "a calculated one from the Materials Project"}, "values": {"highest_mode_slope_cm-1_per_GPa": 3.4, "highest_mode_gruneisen_parameter": 1.9, "least_gruneisen_parameter_of_modes_from_50_cm-1": 0.8, "modes": [{"frequency_cm-1": 46, "symmetry": "T1", "allowed_in": "neither Raman nor infrared", "gruneisen_parameter": null, "slope_cm-1_per_GPa": null, "kinetic_energy_and_motion": "Au 65%, Bi 20%, La 15%"}, {"frequency_cm-1": 46, "symmetry": "T2", "allowed_in": "Raman and infrared", "gruneisen_parameter": null, "slope_cm-1_per_GPa": null, "kinetic_energy_and_motion": "Au 59%, Bi 25%, La 16%"}, {"frequency_cm-1": 50, "symmetry": "T2", "allowed_in": "Raman and infrared", "gruneisen_parameter": null, "slope_cm-1_per_GPa": null, "kinetic_energy_and_motion": "Au 58%, Bi 37%"}, {"frequency_cm-1": 53, "symmetry": "A2", "allowed_in": "neither Raman nor infrared", "gruneisen_parameter": 0.8, "slope_cm-1_per_GPa": 0.6, "kinetic_energy_and_motion": "Bi 55%, La 25%, Au 19%"}, {"frequency_cm-1": 57, "symmetry": "E", "allowed_in": "Raman", "gruneisen_parameter": 1.7, "slope_cm-1_per_GPa": 1.3, "kinetic_energy_and_motion": "Bi 51%, Au 49%"}, {"frequency_cm-1": 58, "symmetry": "T1", "allowed_in": "neither Raman nor infrared", "gruneisen_parameter": 2.0, "slope_cm-1_per_GPa": 1.6, "kinetic_energy_and_motion": "Au 66%, Bi 33%"}, {"frequency_cm-1": 72, "symmetry": "A1", "allowed_in": "Raman", "gruneisen_parameter": 1.6, "slope_cm-1_per_GPa": 1.6, "kinetic_energy_and_motion": "Bi 100%"}, {"frequency_cm-1": 73, "symmetry": "T1", "allowed_in": "neither Raman nor infrared", "gruneisen_parameter": 1.5, "slope_cm-1_per_GPa": 1.5, "kinetic_energy_and_motion": "Bi 78%, La 18%"}, {"frequency_cm-1": 77, "symmetry": "E", "allowed_in": "Raman", "gruneisen_parameter": 2.2, "slope_cm-1_per_GPa": 2.3, "kinetic_energy_and_motion": "La 67%, Bi 33%"}, {"frequency_cm-1": 85, "symmetry": "T2", "allowed_in": "Raman and infrared", "gruneisen_parameter": 1.9, "slope_cm-1_per_GPa": 2.1, "kinetic_energy_and_motion": "Bi 62%, Au 23%"}, {"frequency_cm-1": 90, "symmetry": "T1", "allowed_in": "neither Raman nor infrared", "gruneisen_parameter": 2.1, "slope_cm-1_per_GPa": 2.5, "kinetic_energy_and_motion": "Bi 71%, La 22%; stretches Au–Bi"}, {"frequency_cm-1": 93, "symmetry": "T2", "allowed_in": "Raman and infrared", "gruneisen_parameter": 2.5, "slope_cm-1_per_GPa": 3.2, "kinetic_energy_and_motion": "La 72%, Bi 25%"}, {"frequency_cm-1": 103, "symmetry": "T2", "allowed_in": "Raman and infrared", "gruneisen_parameter": 1.8, "slope_cm-1_per_GPa": 2.5, "kinetic_energy_and_motion": "Bi 44%, Au 39%, La 17%; stretches Au–Bi"}, {"frequency_cm-1": 104, "symmetry": "T1", "allowed_in": "neither Raman nor infrared", "gruneisen_parameter": 2.0, "slope_cm-1_per_GPa": 2.8, "kinetic_energy_and_motion": "Bi 44%, Au 35%, La 21%; stretches Au–Bi"}, {"frequency_cm-1": 107, "symmetry": "A2", "allowed_in": "neither Raman nor infrared", "gruneisen_parameter": 2.4, "slope_cm-1_per_GPa": 3.4, "kinetic_energy_and_motion": "Bi 45%, La 34%, Au 21%; stretches Au–Bi"}, {"frequency_cm-1": 108, "symmetry": "E", "allowed_in": "Raman", "gruneisen_parameter": 2.5, "slope_cm-1_per_GPa": 3.6, "kinetic_energy_and_motion": "Bi 68%, La 32%"}, {"frequency_cm-1": 112, "symmetry": "T2", "allowed_in": "Raman and infrared", "gruneisen_parameter": 2.3, "slope_cm-1_per_GPa": 3.4, "kinetic_energy_and_motion": "La 76%, Bi 16%"}, {"frequency_cm-1": 114, "symmetry": "A2", "allowed_in": "neither Raman nor infrared", "gruneisen_parameter": 2.0, "slope_cm-1_per_GPa": 3.1, "kinetic_energy_and_motion": "Au 59%, La 41%; stretches Au–Bi"}, {"frequency_cm-1": 117, "symmetry": "T2", "allowed_in": "Raman and infrared", "gruneisen_parameter": 2.2, "slope_cm-1_per_GPa": 3.5, "kinetic_energy_and_motion": "La 50%, Au 36%; stretches Au–Bi"}, {"frequency_cm-1": 119, "symmetry": "T1", "allowed_in": "neither Raman nor infrared", "gruneisen_parameter": 2.2, "slope_cm-1_per_GPa": 3.5, "kinetic_energy_and_motion": "La 49%, Bi 29%, Au 22%"}, {"frequency_cm-1": 124, "symmetry": "T1", "allowed_in": "neither Raman nor infrared", "gruneisen_parameter": 2.1, "slope_cm-1_per_GPa": 3.4, "kinetic_energy_and_motion": "La 74%, Bi 26%"}, {"frequency_cm-1": 132, "symmetry": "T2", "allowed_in": "Raman and infrared", "gruneisen_parameter": 2.0, "slope_cm-1_per_GPa": 3.6, "kinetic_energy_and_motion": "Au 41%, Bi 31%, La 27%; stretches Au–Bi"}, {"frequency_cm-1": 133, "symmetry": "E", "allowed_in": "Raman", "gruneisen_parameter": 1.9, "slope_cm-1_per_GPa": 3.4, "kinetic_energy_and_motion": "Au 51%, Bi 48%; stretches Au–Bi"}], "bulk_modulus_GPa": 74}, "ground_state": {"method": "r²SCAN+rVV10", "program": "dft", "energy_above_hull_meV_per_atom": 0, "magnetic_order": "none"}, "notes_on_the_results": {"notes": ["Those differ slightly, which adds to the error of any difference between the runs, and can by itself fail a check.", "A separate calculation of its harmonic spectrum, by frozen waves, found no imaginary mode at its own wavevectors."]}, "run_times": {"this_property": ["r²SCAN+rVV10 relaxation in a fixed cell, 3 runs (20 atoms, 5×5×5 k-mesh): from 29 s (2 steps) to 38 s (3 steps) on 16 vCPUs (AMD EPYC), summing to 99 s.", "r²SCAN+rVV10 finite-difference Γ-point phonons with their ground state (20 atoms, 5×5×5 k-mesh): 2.5 min on 16 vCPUs (AMD EPYC).", "r²SCAN+rVV10 finite-difference Γ-point phonons with their ground state, 3 runs (20 atoms, 7×7×7 k-mesh): 19 to 24 min each on 16 vCPUs, summing to 64 min.", "Together these used 18 vCPU-hours."]}}